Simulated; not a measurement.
{"formula": "MgCuAl2", "space_group": "Cmcm", "property": "surface energy and work function", "of": {"face": "(0 0 1)", "termination": "half a plane of MgCu, with Al at 1.37 Å beneath it as cut"}, "method": {"name": "r²SCAN on a slab", "program": "dft", "known_error": "In our r²SCAN tests, work functions were 0.2 eV too low on average and up to 0.7 (37 faces of 16 crystals), and five elements' mean surface energies within 21% of measurement; compounds' are untested."}, "notes": ["The surface stress is rough: in our test on one face of a metal, it went from 0.8 to 1.9 N/m with the mesh and the thickness.", "The cut leaves half of one plane on each side, and a face that ends in a whole plane can have very different values.", "The cut breaks 27.2 Mg–Al (3.00 to 3.10 Å), 16.3 Cu–Al (2.49 to 2.52 Å), 5.4 Al–Al (2.75 Å) and 5.4 Mg–Cu (2.82 Å) bonds per nm², for the two new faces together.", "The slab is bare and stoichiometric. A learned potential (PET-OMat) chose its cut and starting positions, from which r²SCAN relaxed it. A reconstruction may have been missed, and no other thickness was tried."], "values": {"surface_energy_J_per_m2": 1.42, "work_function_eV": 3.96, "tensile_surface_stress_averaged_over_directions_N_per_m": 1.4, "outer_atoms_move_out_from_slab_middle_A": {"Mg": -0.24, "Cu": -0.22}}, "structure": {"cell": {"a": 3.989, "b": 9.224, "c": 7.052}, "sites": [["Mg", "4c", 0, 0.0653, 0.25], ["Cu", "4c", 0, 0.7807, 0.25], ["Al", "8f", 0, 0.3548, 0.0554]], "relaxed_in": "r²SCAN", "starting_structure": "a measured one from the Crystallography Open Database", "slab": {"atoms": 32, "thickness_A": 14.1, "surface_cell": {"a": 5.02, "b": 7.55, "gamma": 75.8}}}, "ground_state": {"method": "r²SCAN", "program": "dft", "energy_above_hull_meV_per_atom": 0, "magnetic_order": "none"}, "notes_on_the_results": {"notes": ["Another cut of this face gives 1.45 J/m², as the mean of its two sides."]}, "run_times": {"this_property": ["The learned potential PET-OMat, first guess at the structure, which DFT may not use (8 atoms): 10 s on 4 vCPUs (AMD EPYC).", "The learned potential PET-OMat, screening and relaxations of candidate slabs, 4 runs (at most 112 atoms): from 29 s (1 face) to 3.5 min (14 faces) on 16 vCPUs, summing to 5.4 min.", "r²SCAN relaxation in a fixed cell, 4 runs (cell with vacuum): from 23 s (24 atoms, 60 k-points, 4 steps) to 69 s (32 atoms, 40 k-points, 5 steps) on 16 vCPUs (AMD EPYC), summing to 2.7 min.", "r²SCAN single point, 7 runs: from 11 s (8 atoms, 1,960 k-points) to 82 s (32 atoms, 88 k-points, cell with vacuum) on 16 vCPUs (AMD EPYC), summing to 4.1 min.", "r²SCAN single point (8 atoms, 1,680 k-points): 33 s on 4 vCPUs (Intel Xeon 6975P-C).", "Together these used 3.3 vCPU-hours.", "These runs were for 4 cuts of its faces together."]}}